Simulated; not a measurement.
{"formula": "RbK4Pu3O12", "space_group": "Im-3m", "property": "refractive index and optical absorption", "method": {"name": "r²SCAN by independent particles, moved to HSE06's gap, without excitons, local fields, phonons or spin–orbit coupling", "program": "dft", "known_error": "In our test on PbTe, whose gap spin–orbit coupling nearly closes, this method falsely made it a solar cell of 28% efficiency."}, "notes": ["Spin–orbit coupling, which is left out, splits a partly filled f shell, and may change the gap and this spectrum markedly.", "The onsets share the error of HSE06's gap. We have no test on such magnets, and in our tests on four magnetic dioxides of actinides HSE06 missed the measured gap by 0.3 eV on average.", "Coordinates of k are in the reciprocal axes of the conventional cell.", "The remaining notes are on the crystal's structure and ground state.", "A partly filled 5f shell has several states in r²SCAN, and a calculation can end in one that is up to 0.1 eV per atom above the lowest, with another gap and another ranking of the magnetic orders.", "r²SCAN puts the filled 5f levels of plutonium too high and the empty ones too low, so the real gap may be much wider than r²SCAN's, as it was by 1.5 to 2 eV in our tests of three dioxides.", "The ground state's two gaps alone don't show whether spin–orbit coupling has inverted the bands.", "With spin–orbit coupling a gap in r²SCAN is usually too narrow, unless the bands are inverted, so it needn't be nearer the real one than the gap without.", "r²SCAN can choose the wrong magnetic order, or give one to a crystal that really has none."], "caution": "Some of these results are doubtful; see the notes after them.", "structure": {"cell": {"a": 8.736}, "sites": [["Rb", "2a", 0, 0, 0], ["K", "8c", 0.25, 0.25, 0.25], ["Pu", "6b", 0, 0.5, 0.5], ["O", "12d", 0.25, 0, 0.5], ["O", "12e", 0.2919, 0, 0]], "relaxed_in": "r²SCAN", "starting_structure": "a calculated one from the Alexandria database"}, "values": {"refractive_index_at_long_wavelengths": 2.07, "electronic_permittivity": 4.3, "refractive_index_at_589_nm": 2.25, "abbe_number": null, "onset_of_direct_absorption_at_1_per_μm_eV": 2.51, "onset_above_band_gap_eV": 0.29, "onset_of_direct_absorption_at_10_per_μm_eV": 2.75, "direct_absorption_at_589_nm_per_μm": 0, "efficiency_of_an_ideal_solar_cell_0.5_μm_thick_by_direct_absorption_percent": 10.2}, "ground_state": {"method": "r²SCAN", "program": "dft", "energy_above_hull_meV_per_atom": 29, "magnetic_order": "ferrimagnetic"}, "notes_on_the_results": {"notes": ["Spin–orbit coupling takes much of r²SCAN's gap, so this spectrum, which lacks it, may be far from the real one.", "Every transition is moved up by 1.91 eV, which makes the least direct gap 2.51 eV, as in HSE06. The band gap in HSE06 is 2.23 eV, and without phonons nothing is absorbed between the two.", "The transition across r²SCAN's least direct gap, at a point near k = (0.29, 0, 0), is weak: its Kane energy 2|p|²/m is 0.03 eV, as a mean over polarisations. That is summed over the 2 transitions within about 0.03 eV of the lowest. No transition at that point up to 3.0 eV higher has a mean Kane energy of 1 eV.", "The polarisations' onsets lie close together: their spread, from where one reaches 1 per μm to where all do, is 0.03 eV.", "Up to 10 eV, the mean ε₂, smoothed by 0.1 eV, has 5 peaks, of which the lowest in energy and the most prominent are 4.0 at 2.9 eV, 3.0 at 4.1 eV, 3.1 at 6.3 eV and 2.8 at 8.1 eV.", "The mean index rises by 0.3674 from 656 to 486 nm, for an Abbe number of 3.4, which doesn't count, since the crystal absorbs at or near those wavelengths.", "Sunlight (AM1.5G) offers 10.2 mA/cm² above the band gap of 2.23 eV, of which a film 500 nm thick on a mirror, with no reflection at its front, absorbs 5.8 by direct transitions. With only the radiative loss of a perfect absorber with that gap, a film's efficiency would be 10.2%. That is as uncertain as the absorption near the edge.", "The shift exceeds the gap that it corrects, so the strength of the absorption near the edge is uncertain. Where that absorption is strong, the index is uncertain too, even at long wavelengths. In a magnet one shift for all transitions is crude, and those within an ion's own shell, which colour many such crystals, are missing. Its magnetic order, with its orbitals, has less symmetry than the given structure, and so adds to any difference between polarisations. Domains, or warmth, would average that part out. With Pu, spin–orbit coupling could lower the edge by anything from almost nothing to about 1.2 eV, and no value from this spectrum is corrected for that. If p, d or f levels of Pu form a band edge, spin–orbit coupling mixes them, which can brighten a weak or forbidden transition, though not one that parity forbids. r²SCAN misplaces the f levels of Pu, so the transitions from or to them are unreliable.", "The order of its spins splits polarisations that the given structure makes alike, so the spread of the onsets is unsure, and the birefringence may owe something to that order.", "The remaining notes are on the crystal's structure and ground state.", "The ground state's moments on plutonium are the spins alone, without the orbital moments that spin–orbit coupling brings. The real moments on plutonium, and their order, may be quite different, or they may vanish.", "A distortion to a lower symmetry shifts atoms by up to 0.08 Å, which is averaged out in the structure that is given."]}, "run_times": {"this_property": ["HSE06 single point with band energies, 2 runs (20 atoms, 3×3×3 k-mesh, bands at 5 k-points, spin-polarised): 3.9 to 4.3 min each on 16 vCPUs (Intel Xeon).", "PBEsol+U single point, 2 runs (20 atoms, 2×2×2 k-mesh, spin-polarised): 14 to 15 s each on 4 vCPUs (Intel Xeon).", "PBEsol+U search for the lowest filling of the orbitals (20 atoms, 2×2×2 k-mesh, spin-polarised, light settings): 78 s on 4 vCPUs (Intel Xeon).", "r²SCAN single point with independent-particle optics, 2 runs (20 atoms, 5×5×5 k-mesh, spin-polarised): 33 s (1 k-point for the optics, 63 empty bands) and 3.4 min (104 empty bands, k·p interpolation between the k-points) on 16 vCPUs (Intel Xeon).", "Together these used 3.4 vCPU-hours."]}}